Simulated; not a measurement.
{"formula": "C14H28N2O12Zn", "space_group": "P-1", "property": "spin–orbit splittings at the band edges", "method": {"name": "r²SCAN with spin–orbit coupling", "program": "dft", "known_error": "In our tests on 11 semiconductors with no atom heavier than tellurium, r²SCAN's split-off energies were typically 5% under the measured ones (in Carrier and Wei, arXiv:cond-mat/0403409), while its gaps are usually too narrow, and its spin splittings have had only one test against measurement (Sakano et al., arXiv:1205.3005)."}, "notes": ["The bands, and so the gap, were made self-consistent with spin–orbit coupling, with no atom moved.", "The crystal has an inversion, which with time reversal keeps every level twofold, so no band's spins are split.", "Coordinates of k are in the reciprocal axes of the conventional cell.", "The remaining notes are on the crystal's structure and ground state.", "The gap in r²SCAN+rVV10 is typically 20 to 30% too narrow, by our tests."], "values": {"r²SCAN_gap_without_the_coupling_eV": 2.95, "r²SCAN_gap_with_the_coupling_eV": 2.95, "valence_top_at": "zone-boundary point k = (0.5, 0, −0.5)", "conduction_bottom_at": "zone-boundary point k = (0, 0.5, 0.5)", "valence_spin_splitting_meV": 0, "valence_spin_splitting_coefficient_α_eV_Å": 0, "conduction_spin_splitting_meV": 0, "conduction_spin_splitting_coefficient_α_eV_Å": 0}, "structure": {"cell": {"a": 6.859, "b": 7.723, "c": 9.69, "alpha": 79.41, "beta": 87.37, "gamma": 70.91}, "sites": [["N", "2i", 0.0409, 0.8051, 0.1882], ["H", "2i", 0.0652, -0.0183, 0.6981], ["H", "2i", 0.0945, 0.1822, 0.4771], ["H", "2i", 0.1145, 0.353, 0.3014], ["H", "2i", 0.1381, 0.5754, 0.0913], ["H", "2i", 0.2418, 0.1933, 0.0174], ["H", "2i", 0.2454, 0.0882, 0.1723], ["H", "2i", 0.3053, 0.7638, 0.8693], ["H", "2i", 0.3984, 0.816, 0.9984], ["H", "2i", 0.3597, 0.4049, 0.5877], ["H", "2i", 0.3742, 0.3827, 0.8411], ["H", "2i", 0.39, 0.6236, 0.3654], ["H", "2i", 0.4155, 0.9025, 0.4073], ["H", "2i", 0.4381, 0.1745, 0.812], ["H", "2i", 0.5069, 0.0552, 0.3343], ["Zn", "1a", 0, 0, 0], ["C", "2i", 0.0097, 0.5634, 0.4349], ["C", "2i", 0.022, 0.1308, 0.6926], ["C", "2i", 0.0391, 0.2453, 0.5684], ["C", "2i", 0.0756, 0.4981, 0.3096], ["C", "2i", 0.0893, 0.6224, 0.19], ["C", "2i", 0.3996, 0.6403, 0.6512], ["C", "2i", 0.4748, 0.476, 0.576], ["O", "2i", 0.1525, 0.1582, 0.0926], ["O", "2i", 0.2871, 0.8627, 0.9269], ["O", "2i", 0.3435, 0.6051, 0.7767], ["O", "2i", 0.3975, 0.7992, 0.5892], ["O", "2i", 0.3991, 0.2504, 0.8859], ["O", "2i", 0.4314, 0.9734, 0.3148]], "relaxed_in": "r²SCAN+rVV10", "starting_structure": "a measured one from the Crystallography Open Database"}, "ground_state": {"method": "r²SCAN+rVV10", "program": "dft", "energy_above_hull_meV_per_atom": 96, "magnetic_order": "none"}, "notes_on_the_results": {"notes": ["Without the coupling, neither edge is a threefold level that lies clear of the other bands, so no split-off energy is given.", "The remaining notes are on the crystal's structure and ground state.", "Its volume ends 7% smaller than in the measured structure from which it began. The calculation leaves out thermal and zero-point expansion."]}, "run_times": {"this_property": ["r²SCAN single point, 2 runs (57 atoms): 10 s (24 k-points) and 18 s (90 k-points) on 16 vCPUs (AMD EPYC).", "r²SCAN single point with band energies, 3 runs (57 atoms, 24 k-points): from 11 s (bands at 15 k-points) to 22 s (bands at 107 k-points) on 16 vCPUs (AMD EPYC), summing to 46 s.", "r²SCAN+SOC single point with band energies (57 atoms, 24 k-points, with a search for the band edges over many further k-points): 34 s on 16 vCPUs (AMD EPYC).", "Together these used 29 vCPU-minutes."]}}